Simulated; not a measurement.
{"formula": "BaPd2Bi", "space_group": "Pmmn", "property": "orbital make-up of the electronic states", "method": {"name": "r²SCAN+rVV10, with Löwdin's projections of the states", "program": "our DFT code", "known_error": "In our tests on 61 crystals, our DFT code and VASP agreed within 0.05 eV on a centre and 1 point on a share nine times in ten, but another choice of orbitals often changes a share by 10 to 60% of itself, and typically moves a centre by 0.1 eV, or by 0.3 for an early metal's d and 0.7 for a metal's p."}, "notes": ["Our DFT code projects the states on free atoms' orbitals, made orthogonal by Löwdin's method, and our own script averages over energy, so counts and shares are approximate.", "A shell's centre is the mean energy of the middle 80% of its filled states, over all its element's atoms, and its marks are the means around their 10% and 90% points. Its count includes its share of the bonds, so a formally empty shell has one too.", "Energies are from the Fermi level, and states are counted down to −12 eV, or −17 for Ba 5p, Bi 6s and Bi 6p. A shell may have gaps between its marks, so its centre is a mean and needn't be a level. Weight in a distant band can pull a mark far out, and the centre too.", "Densities of states are of both spins, and are converged to about 5%, except beside narrow peaks and in dips. Those at the Fermi level are averaged over about 0.1 eV, so beside a steep edge they take in its tail.", "The rest of the states lies in shells that aren't named, such as most elements' outer s, or in no orbital, as between the atoms. Most metals' empty p shells aren't projected on, so their neighbours' counts and shares take in part of that weight.", "The empty d shell of Ba is projected on for the shares, and not for the counts.", "The d shell of Ba is wide enough to take in part of the neighbours' states, so its weight at the Fermi level can be too high.", "These states are calculated without spin–orbit coupling, which would split Ba 5p and Bi 6p."], "structure": {"origin_choice": 2, "cell": {"a": 4.846, "b": 7.288, "c": 5.949}, "sites": [["Ba", "2a", 0.25, 0.25, 0.1419], ["Pd", "4e", 0.25, 0.0561, 0.605], ["Bi", "2b", 0.25, 0.75, 0.3257]], "relaxed_in": "r²SCAN+rVV10", "starting_structure": "a calculated one from the Alexandria database"}, "values": {"filled_shells": {"Ba 5p": {"electrons_per_atom": 6.0, "centre_eV": -13.9, "lower_mark_eV": -14.1, "upper_mark_eV": -13.5}, "Pd 4d": {"electrons_per_atom": 9.5, "centre_eV": -2.78, "lower_mark_eV": -4.3, "upper_mark_eV": -1.5}, "Bi 6s": {"electrons_per_atom": 1.7, "centre_eV": -11.36, "lower_mark_eV": -11.7, "upper_mark_eV": -7.2}, "Bi 6p": {"electrons_per_atom": 3.9, "centre_eV": -2.98, "lower_mark_eV": -5.0, "upper_mark_eV": -0.5}}, "states_at_the_fermi_level_per_eV_per_atom": 0.45, "mean_states_per_eV_per_atom_in_ranges_from_the_fermi_level": {"−1.5 to 0 eV": 0.54, "−0.3 to 0 eV": 0.48, "0 to 0.3 eV": 0.52, "0 to 1.5 eV": 0.44}, "shares_at_the_fermi_level_percent": {"Pd 4d": 33, "Bi 6p": 31, "Ba 5d": 23, "Bi 6s": 1, "the rest": 12}, "states_at_the_fermi_level_per_eV_per_atom_of_its_element": {"Ba 5d": 0.41, "Pd 4d": 0.3, "Bi 6s": 0.026, "Bi 6p": 0.56}}, "ground_state": {"method": "r²SCAN+rVV10", "program": "our DFT code", "energy_above_hull_meV_per_atom": 19, "magnetic_order": "none"}, "notes_on_the_results": {"notes": ["Within 1.5 eV of the Fermi level the density of states, per eV and atom and averaged over about 0.1 eV, is highest (0.93) at −1.35 eV. Within 1.5 eV of the Fermi level it is lowest (0.23) at +0.55 eV."]}, "run_times": {"this_property": ["Our DFT code, r²SCAN+rVV10 single point with density of states, 2 runs (8 atoms, 240 k-points, 1,386-point k-mesh for the density of states): 27 to 38 s each on 16 vCPUs (AMD EPYC).", "Of these, the runs added for the analysis of the shells (methods run: r²SCAN+rVV10) used 7.2 vCPU-minutes.", "Of these, the runs added for the analysis of the Fermi level (methods run: r²SCAN+rVV10) used 10 vCPU-minutes.", "A calculation may also rest on runs that weren't added for it."]}}